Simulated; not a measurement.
{"formula": "AgCu2PS4", "space_group": "Pmn2_1", "property": "point defect", "of": {"defect": "V on Cu's site"}, "method": {"name": "HSE06 supercell at one k-point, with the atoms held where r²SCAN left them after a search in PBEsol, and corrected for its size", "program": "VASP 6.6.1, with our DFT code for the band gap and the permittivities, and pydefect 0.10.1 for the correction", "known_error": "Twelve levels of V to Ni in five semiconductors, none an oxide or halide, lay 0.2 eV too near the valence band on average and up to 0.75."}, "notes": ["Charges from +4 to −4 were calculated, in a supercell of 64 atoms whose images lie 11.6 Å apart. There, at one mean-value k-point, away from Γ, VASP relaxed 49 defect structures with PBEsol, and then, with r²SCAN, the best at each charge that the defect held. A relaxation stops, often at its first step in the second functional, once it is predicted to gain under 4 meV more in the first or 8 meV in the second, and that gain is counted. One that runs out of steps may have up to 50 meV left. The size correction (after Kumagai and Oba) uses a static permittivity of 9.3 to 9.8 by axis.", "Only the nearest neighbours are listed, so longer bonds may be left out.", "The remaining notes are on the crystal's structure and ground state.", "r²SCAN puts Cu's and Ag's filled d levels too high, so such a compound's gap is typically 0.6 to 1.1 eV too narrow, and can close."], "caution": "Some of these results are doubtful; see the notes after them.", "values": {"host_band_gap_eV": 2.42, "stable_charges": [1, 0, -3], "transition_levels": [{"charges": "+1/0", "above_valence_band_eV": 1.8, "below_conduction_band_eV": 0.62}, {"charges": "0/-3", "above_valence_band_eV": 2.13, "below_conduction_band_eV": 0.29}]}, "structure": {"cell": {"a": 7.634, "b": 6.267, "c": 6.176}, "sites": [["Ag", "2a", 0, 0.1481, 0], ["Cu", "4b", 0.2486, 0.3189, 0.501], ["P", "2a", 0, 0.813, 0.5087], ["S", "2a", 0, 0.1344, 0.5936], ["S", "2a", 0, 0.7789, 0.1741], ["S", "4b", 0.2204, 0.6624, 0.6334]], "relaxed_in": "r²SCAN", "starting_structure": "a calculated one from the Materials Project"}, "ground_state": {"method": "r²SCAN", "program": "our DFT code", "energy_above_hull_meV_per_atom": 0, "magnetic_order": "none"}, "notes_on_the_results": {"notes": ["VASP then ran HSE06 on seven of the defect's structures and on the perfect cell, with the atoms held. Those are the states that were stable in r²SCAN or might become so, and the hybrid hasn't tested any other charge. The valence-band top is the perfect cell's highest level, moved by r²SCAN's step from its k-point to the true top, and the gap of 2.4 eV is HSE06's by our DFT code.", "As the Fermi level rises through the gap, the defect's charge goes from +1 to 0, then −3. (+1/0) lies 1.80 eV above the valence-band top and 0.62 eV below the conduction-band bottom. (0/−3) lies 2.13 eV above the valence-band top and 0.29 eV below the conduction-band bottom. It takes more than one electron at once (negative U), and there the charge −1 lies 0.20 eV higher and −2 lies 0.17 eV higher.", "Counting from the valence-band top, the study from r²SCAN's energies, in the same gap, has (+2/+1) at 0.42 eV; (+1/0) at 1.48 eV; (0/−2) at 1.82 eV; (−2/−3) at 2.31 eV.", "At a charge of +1, with three unpaired electrons and 93% of the atoms' spin on one V, it has 4 S at 2.38 to 2.44 Å, where Cu had 4 S at 2.28 to 2.31 Å. At a charge of 0, with two unpaired electrons and 80% of the atoms' spin on one V, it has 4 S at 2.15 to 2.40 Å, where Cu had 4 S at 2.28 to 2.31 Å, and lies 0.3 Å off the site. At a charge of −3, with one unpaired electron and 80% of the atoms' spin on one V, it has 3 S at 2.18 Å and 1 P at 2.49 Å, where Cu had 4 S at 2.28 to 2.31 Å, and lies 1.2 Å off the site, and 3 S atoms have moved 0.8 to 1.1 Å off their sites.", "At a charge of −2, HSE06 leaves a force of 0.9 eV/Å, net of any in the perfect cell, on an atom of a localised state that misses being stable by 0.17 eV, so that state might gain up to some tenths of an eV by relaxing.", "Where V has a partly filled d or f shell, its levels are less sure, since its structures and spins are r²SCAN's, and a hybrid too can misplace such a shell. That near the conduction-band bottom, and at so high a charge, (0/−3) may not lie in the gap at all, given the error of the correction for the cell's size.", "HSE06 often makes so wide a gap too narrow, by a few tenths of an eV or, in the widest, by over 2 eV, so levels may lie further from one edge or both than is given, and one just inside the true gap may be missed."]}, "run_times": {"this_property": ["Our DFT code, r²SCAN single point (16 atoms, 36 k-points): 14 s on 4 vCPUs (AMD EPYC).", "Our DFT code, HSE06 single point with band energies (16 atoms, 36 k-points, bands at 4 k-points): 96 s on 16 vCPUs (AMD EPYC).", "Our DFT code, r²SCAN single point with band energies (16 atoms, 64 k-points, bands at 4 k-points): 18 s on 4 vCPUs (AMD EPYC).", "Our DFT code, r²SCAN DFPT Γ-point phonons, permittivity and Born charges with their ground state (16 atoms, 54 k-points, 54-point k-mesh for the density and further k-points of its own for the field's response): 81 s on 16 vCPUs (AMD EPYC).", "pydefect, finite-size charge corrections, 61 runs: 2 to 3 s each on 4 vCPUs, summing to 2.1 min.", "Its runs, timed or not, include those on the perfect crystal, and the semilocal search for the defect's structures."]}}